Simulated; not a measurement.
{"formula": "Cs3AgCd2F9", "space_group": "P-3m1", "property": "plasma frequency and Fermi velocity", "method": {"name": "r²SCAN", "program": "The DFT code and BoltzTraP2 26.3.1", "known_error": "In our tests on 28 metals, its plasma frequencies missed the measured ones by 13% in the median and were mostly too high, most of all in the magnets Fe and FeSn, at 1.7 and 2.6 times the measured."}, "notes": ["BoltzTraP2 interpolated the bands from 231 irreducible k-points. The sums over the Fermi surface are at 300 K, without spin–orbit coupling. The plasma frequency is Drude's, unscreened. All electrons are taken to have one mean free path λ, which isn't calculated. Correlations that make electrons heavier are left out.", "These are the figures of the magnetic order that is given, and can change much with that order.", "The remaining notes are on the crystal's structure and ground state.", "Without a U, r²SCAN can turn an insulating oxide or halide with moments into a metal.", "r²SCAN can give a metal moments that are too large, or that the real one lacks, and can choose the wrong order."], "caution": "The crystal's structure or ground state is in some doubt; see the notes after the results.", "structure": {"cell": {"a": 6.313, "c": 7.738}, "sites": [["Cs", "1a", 0, 0, 0], ["Cs", "2d", "1/3", "2/3", 0.3366], ["Ag", "1b", 0, 0, 0.5], ["Cd", "2d", "1/3", "2/3", 0.8338], ["F", "3e", 0.5, 0, 0], ["F", "6i", 0.1675, 0.8325, 0.667]], "relaxed_in": "r²SCAN", "starting_structure": "a calculated one from the Alexandria database"}, "values": {"plasma_frequency_eV": 0.86, "rms_fermi_velocity_1e5_m_per_s": 1.66, "resistivity_times_mean_free_path_1e-16_ohm_m2": 116, "lowest_plasma_frequency_eV": 0.43, "highest_plasma_frequency_eV": 1.01, "resistivity_times_mean_free_path_along_best_axis_1e-16_ohm_m2": 85.2, "resistivity_times_mean_free_path_along_worst_axis_1e-16_ohm_m2": 419, "spin_polarisation_of_current_percent": -100}, "ground_state": {"method": "r²SCAN", "program": "dft", "energy_above_hull_meV_per_atom": 29, "magnetic_order": "ferromagnetic", "kind_of_order_is_decided_in_this_method": false}, "notes_on_the_results": {"notes": ["The plasma frequency is 1.01 eV in the ab plane and 0.43 along c, with a root mean square of 0.86.", "The resistivity times λ is 85.2 × 10⁻¹⁶ Ω m² in the ab plane and 419 along c, with a harmonic mean of 116.", "The mean plasma frequency is 0.00 eV for the majority spin and 0.86 eV for the minority spin, which add in squares. In these sums the two spins have 0.00 and 0.18 states per eV and atom. With one relaxation time, the current's spin polarisation is 100%, in favour of the minority spin.", "The remaining notes are on the crystal's structure and ground state.", "The magnetic order is undecided, since the lowest states are too close to rank with confidence.", "The Ag ions lie on a symmetry axis and, by a rough count from the net moment, may have their d level partly filled. Uniform strains that split it led to no clearly lower state, but no run started from a Jahn–Teller distortion that alternates from ion to ion. So r²SCAN could have missed a gap that needs such a distortion, or an order of the orbitals or charges.", "The ground state's Fermi level lies about 0.2 eV below a gap of about 3.1 eV, with 1 hole between them for every 15 atoms."]}, "run_times": {"this_property": ["r²SCAN single point with band energies, 5 runs (15 atoms, 486 k-points, spin-polarised): from 15 s (bands at 231 k-points) to 82 s (bands at 320 k-points) on 16 vCPUs, summing to 4.2 min.", "BoltzTraP2, band interpolation and Boltzmann transport, 3 runs (15 atoms): from 3 s (4 bands, 38 irreducible k-points) to 3 s (4 bands, 231 irreducible k-points) on 4 vCPUs (AMD EPYC), summing to 9 s.", "Together these used 68 vCPU-minutes."]}}